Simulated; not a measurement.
{"formula": "Mg2P2O7", "space_group": "C2/m", "property": "point defect", "of": {"defect": "Sc on Mg's site"}, "method": {"name": "r²SCAN supercell at one k-point, searched from several starting structures in PBEsol, relaxed in VASP, given its energies by single points in our DFT code, corrected for its size, and set against HSE06's band edges", "program": "VASP 6.6.1 for the supercells' structures, with our DFT code for their energies, our DFT code for the band edges and the permittivity, and pydefect 0.10.1 for the correction", "known_error": "Twenty donors' levels were 0.15 eV from measured ones on average, but the seven deeper than 0.1 eV were 0.4 off and the worst 1.4; formation energies were 0.5 eV off for Schottky and Frenkel pairs, nearly all in halides, and a like calculation of neutral oxygen vacancies was 0.8 eV off. All those tests but the oxygen vacancies' had VASP's energies for the supercells, and not our DFT code's. The cells weren't relaxed again in our DFT code, which would usually change the energies only slightly. A capture's relaxation and emission peak are more sensitive to that."}, "notes": ["Charges from +1 to −1 were calculated, in a supercell of 88 atoms whose images lie 9.8 Å apart. There, at one mean-value k-point, away from Γ, VASP relaxed 13 defect structures with PBEsol, and then, with r²SCAN, the best at each charge that the defect held. A relaxation stops, often at its first step in the second functional, once it is predicted to gain under 4 meV more in the first or 8 meV in the second, and that gain is counted. One that runs out of steps may have up to 50 meV left. The size correction (after Kumagai and Oba) uses a static permittivity of 6.1 to 11.6 by axis.", "Where Sc has a partly filled d or f shell, its levels are less sure, since r²SCAN misplaces such a shell.", "The remaining notes are on the crystal's structure and ground state.", "The gap in r²SCAN is typically 20 to 30% too narrow, by our tests."], "caution": "Some of these results are doubtful; see the notes after them.", "structure": {"cell": {"a": 6.462, "b": 8.288, "c": 4.507, "beta": 103.66}, "sites": [["Mg", "4g", 0, 0.3121, 0], ["P", "4i", 0.2198, 0, 0.4065], ["O", "2c", 0, 0, 0.5], ["O", "4i", 0.3811, 0, 0.7131], ["O", "8j", 0.2264, 0.1524, 0.2203]], "relaxed_in": "r²SCAN", "starting_structure": "a calculated one from the Materials Project"}, "values": {"host_band_gap_eV": 7.5, "stable_charges": [1, 0], "transition_levels": [{"charges": "+1/0", "above_valence_band_eV": 5.99, "below_conduction_band_eV": 1.5}], "formation_energy_with_fermi_level_at_valence_band_top_eV": {"+1": -3.14, "0": 2.85}, "formation_energy_with_fermi_level_in_mid_gap_eV": 0.61, "growth_for_these_energies": {"favours_the_defect": "most", "chemical_potentials_from_elements_at_0_K_eV": {"Sc": -5.29, "Mg": -3.25}, "in_equilibrium_with": ["elemental P", "solid Mg₃(PO₄)₂ from the Materials Project", "solid ScPO₄ from the Materials Project"]}, "unpaired_electrons": {"+1": 0, "0": 1}, "capture_of_a_carrier": {"charge_before": 0, "captures": "hole", "zero_phonon_line_eV": 5.99, "relaxation_energy_eV": 1.24, "mean_phonon_energy_meV": 83, "huang_rhys_factor": 14.9, "classical_barrier_to_nonradiative_capture_eV": 4.56, "emission_peak_if_radiative_eV": 4.75, "emission_width_at_300_K_eV": 0.79}}, "ground_state": {"method": "r²SCAN", "program": "our DFT code", "energy_above_hull_meV_per_atom": 0, "magnetic_order": "none"}, "notes_on_the_results": {"notes": ["Aligned by the mean electrostatic potential, HSE06's valence-band top lies 0.88 eV below r²SCAN's, and its conduction-band bottom 0.31 eV above r²SCAN's, whose gap is 6.31 eV with the supercell's settings. Unless it is said below, a deep level stays put while those edges move, so its depth changes by that edge's shift.", "The formation energies and levels are from single points in our DFT code with r²SCAN, at the same k-point, on the structures that VASP relaxed: the perfect cell's and the defect's at charges of +1, 0 and −1. The elements' energies are our DFT code's too, as the chemical potentials are. The structures, the spins, the orbitals that decide which states count and the relaxation that follows a capture are VASP's. So are r²SCAN's own gap and band edges above, and the energy by which the perfect crystal traps a carrier, which therefore compares only roughly with the energies here.", "No negative state was found to be stable in the gap (though the crossing (0/−1) lies only 0.31 eV inside the conduction band).", "At a charge of +1, it has 6 O at 2.06 to 2.20 Å, where Mg had 6 O at 2.05 to 2.24 Å. At a charge of 0, with one unpaired electron and 96% of the atoms' spin on one Sc, it has 6 O at 2.14 to 2.39 Å, where Mg had 6 O at 2.05 to 2.24 Å.", "At a charge of 0 the defect can capture a hole from the valence-band top, which frees 5.99 eV. The atoms then move, by 2.6 amu^½ Å in mass-weighted distance, and give 1.24 eV to phonons, so the emission peaks at 4.75 eV. Of that relaxation, 0.49 eV is the correction for the cell's size, mostly for the ions' polarisation beyond it. The motion and its forces are only those within the cell. By the forces that set off that motion, the phonons' mean energy is 83 meV, and so the Huang–Rhys factor is 15. That makes the band 0.76 eV wide at half its height in the cold, and 0.79 eV at 300 K. The two states' parabolas cross 4.6 eV up, which is the classical barrier to capture without light. Any error in HSE06's gap passes into these energies. Stiff modes rule the phonons' mean energy, so the Huang–Rhys factor is a lower bound. The hole is taken from its band's edge, though by this method it first traps itself in this crystal, by 0.99 eV, which would lower the zero-phonon line by as much. In our tests in GaN, this method's emission peaks were 0.15 to 0.9 eV too low.", "These numbers aren't settled, and are only for information. With the Fermi level at the valence-band top, the formation energy came out at 10.66 eV at a charge of −1.", "O₂ is taken as no richer than at 1000 K and 1 bar, and all else is at 0 K. With the Fermi level less than 3.14 eV above the valence-band top its energy is below zero, so it would form until it had pushed the Fermi level back.", "Only the nearest neighbours are listed, so longer bonds may be left out. HSE06 often makes so wide a gap too narrow, by a few tenths of an eV or, in the widest, by over 2 eV, so levels may lie further from one edge or both than is given, and one just inside the true gap may be missed. The edges' error also passes into the formation energies of charged states, and of those with a shallow or localised carrier.", "Another form of this crystal is 4 meV per atom lower, so this one may be unstable to a distortion that this supercell can't hold."]}, "run_times": {"this_property": ["Our DFT code, r²SCAN single point, 5 runs: from 5 s (11 atoms, 80 k-points) to 48 s (88 atoms, 1 k-point, spin-polarised, charged cell) on 4 vCPUs, summing to 2.2 min.", "Our DFT code, HSE06 single point with band energies (11 atoms, 48 k-points, bands at 2 k-points): 16 s on 16 vCPUs (AMD EPYC).", "Our DFT code, r²SCAN single point with band energies (11 atoms, 192 k-points, bands at 4 k-points): 6 s on 4 vCPUs (AMD EPYC).", "Our DFT code, r²SCAN DFPT Γ-point phonons, permittivity and Born charges with their ground state (11 atoms, 80 k-points, further k-points of its own for the field's response): 13 s on 16 vCPUs (AMD EPYC).", "pydefect, finite-size charge corrections, 14 runs: 2 to 4 s each on 4 vCPUs, summing to 39 s.", "Its runs, timed or not, include those on the perfect crystal, and any on an element, but not those behind its hull of competing phases."]}}